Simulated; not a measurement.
{"formula": "KTaS5", "space_group": "P2_1/c", "property": "relaxed structure and formation energy", "method": {"name": "r²SCAN", "program": "dft", "known_error": "On compounds other than oxides and halides in our tests, it missed measured formation enthalpies by 0.06 eV per atom and volumes by 1.6% on average. Its competing phases and elements may have used any of our builds. Put on one zero, their energies agreed within 0.13 meV per atom in nine of ten, but about one magnetic run in fifty ended in another state."}, "notes": ["A learned potential took the relaxation's first steps, and DFT finished it. No distortion of lower symmetry was looked for, except any that an order of spins or orbitals brings, so the crystal may be unstable against one.", "The values with spin–orbit coupling rest on a further run, with no atom moved. All the others leave it out.", "The hull is built from a list of measured and predicted phases of these elements, in the same method. Most of those were relaxed by a learned potential and then loosely by DFT, which in a few left the potential's cell as it was.", "In our tests the cohesive energies of 22 transition metals missed by 0.4 eV per atom on average, and a compound carries its elements' errors in proportion.", "A label such as K1 counts that element's sites, in the structure's order.", "The formation energy is relative to bcc K, bcc Ta and orthorhombic S₈.", "Our list of phases has no other structure of this formula, so none was compared.", "The gap in r²SCAN is typically 20 to 30% too narrow, by our tests."], "values": {"formation_energy_eV_per_atom": -0.953, "energy_above_hull_meV_per_atom": 0, "cohesive_energy_eV_per_atom": 4.32, "band_gap_eV": 1.79, "gap_is_direct": false, "least_direct_gap_eV": 1.89, "density_g_per_cm3": 3.77, "volume_Å3_per_atom": 23.91, "magnetic_order": "none", "formation_energy_with_spin_orbit_eV_per_atom": -0.949, "band_gap_with_spin_orbit_eV": 1.78, "least_direct_gap_with_spin_orbit_eV": 1.86, "dimensions_of_bonding": 3, "is_polar": false, "nearest_neighbours_Å": {"S–S": 2.06, "Ta–S": 2.45, "K–S": 3.24}, "neighbours": {"K1": "10 S at 3.24 to 3.87 Å [2 more S at 4.38 to 4.45 Å]", "K2": "11 S at 3.27 to 3.97 Å [1 more S at 4.28 Å]", "Ta1 and Ta2": "8 S at 2.45 to 2.66 Å", "S1 and S10": "2 Ta at 2.47 to 2.48 Å (88° apart) and 2 K at 3.25 to 3.37 Å", "S2 and S9": "1 S at 2.06 Å, 1 Ta at 2.51 to 2.52 Å (S–S–Ta 65°) and 3 K at 3.35 to 3.97 Å", "S3, S4 and S8": "1 S at 2.06 to 2.08 Å, 2 Ta at 2.48 to 2.66 Å and 2 K at 3.36 to 3.72 Å", "S5 and S6": "1 S at 2.08 Å, 1 Ta at 2.45 to 2.47 Å (S–S–Ta 66 to 67°) and 2 K at 3.24 to 3.41 Å", "S7": "1 S at 2.08 Å, 2 Ta at 2.51 and 2.65 Å and 1 K at 3.38 Å"}, "shortest_distances_of_other_pairs_Å": {"Ta–Ta": 3.45}, "lowest_mixture_of_other_formulas": [{"formula": "K3Ta2S11", "space_group": "C2/c", "share_of_atoms": 0.762, "formation_energy_eV_per_atom": -1.006, "structure_is_from": "the Materials Project"}, {"formula": "TaS3", "space_group": "C2/m", "share_of_atoms": 0.191, "formation_energy_eV_per_atom": -0.946}, {"formula": "S", "share_of_atoms": 0.048}], "energy_above_that_mixture_meV_per_atom": -6}, "measured": ["Measured at an unlisted temperature: a = 14.999 Å, b = 6.418 Å, c = 15.605 Å and β = 120.75° (Wu et al., Journal of Solid State Chemistry 178, 1569, 2005; COD 1536674). The relaxed volume is 3.7% larger. In the measured cell, the relaxed fractional coordinates put every atom within 0.17 Å of its measured place.", "Measured: volume 23.05 Å³/atom (diffraction)."], "structure": {"cell": {"a": 15.388, "b": 6.466, "c": 15.615, "beta": 120.47}, "sites": [["K", "4e", 0.1493, 0.1392, 0.0852], ["K", "4e", 0.3496, 0.6371, 0.9323], ["Ta", "4e", 0.0362, 0.0659, 0.7444], ["Ta", "4e", 0.4649, 0.5815, 0.7084], ["S", "4e", 0.0402, 0.6508, 0.3775], ["S", "4e", 0.0572, 0.5966, 0.1094], ["S", "4e", 0.1112, 0.7308, 0.7378], ["S", "4e", 0.1237, 0.1622, 0.3751], ["S", "4e", 0.2046, 0.2167, 0.8128], ["S", "4e", 0.297, 0.7385, 0.6056], ["S", "4e", 0.3754, 0.6464, 0.2496], ["S", "4e", 0.3885, 0.2471, 0.6263], ["S", "4e", 0.4453, 0.083, 0.0538], ["S", "4e", 0.4594, 0.1342, 0.3372]], "relaxed_in": "r²SCAN", "before_relaxation": {"source": "a measured one from the Crystallography Open Database", "space_group": "P2_1/c", "cell": {"a": 14.999, "b": 6.418, "c": 15.605, "beta": 120.75}, "sites": [["K", "4e", 0.1497, 0.1463, 0.0857], ["K", "4e", 0.347, 0.6408, 0.932], ["Ta", "4e", 0.0362, 0.0494, 0.7437], ["Ta", "4e", 0.4645, 0.5803, 0.7081], ["S", "4e", 0.0455, 0.6673, 0.3794], ["S", "4e", 0.055, 0.6098, 0.1063], ["S", "4e", 0.1126, 0.7118, 0.7344], ["S", "4e", 0.1297, 0.178, 0.3751], ["S", "4e", 0.21, 0.1988, 0.8097], ["S", "4e", 0.2917, 0.7405, 0.602], ["S", "4e", 0.3707, 0.6466, 0.2475], ["S", "4e", 0.3856, 0.2427, 0.6251], ["S", "4e", 0.4447, 0.0854, 0.053], ["S", "4e", 0.4564, 0.1351, 0.3363]]}}, "notes_on_the_results": {"notes": ["Through its 8 S, each Ta shares faces with 2 Ta. That count leaves out K.", "The relaxed crystal is itself among the listed phases, one from the Materials Project, and the Materials Project or the COD lists a sample in its space group.", "No moments survive from a start with parallel spins.", "The band gap is indirect, from a point near k = (0, 0.25, 0) to the zone-boundary point k = (0.5, 0, 0). The least direct gap lies at a point near k = (0.4, 0.22, −0.08). Here k is in the reciprocal axes of the conventional cell."]}, "run_times": {"relaxation_and_ground_state": ["The learned potential PET-MAD, first guess at the structure, which DFT may not use (56 atoms): 17 s on 4 vCPUs (AMD EPYC).", "r²SCAN single point, 3 runs (56 atoms): from 12 s (9 k-points) to 25 s (12 k-points, spin-polarised) on 16 vCPUs (AMD EPYC), summing to 59 s.", "r²SCAN relaxation (56 atoms, 12 k-points, 7 steps): 34 s on 16 vCPUs (AMD EPYC).", "r²SCAN single point with band energies, 3 runs (56 atoms, 12 k-points): from 27 s (bands at 15 k-points) to 47 s (bands at 31 k-points) on 16 vCPUs (AMD EPYC), summing to 2.0 min.", "r²SCAN+SOC single point with band energies (56 atoms, 9 k-points, bands at 14 k-points): 86 s on 16 vCPUs (AMD EPYC).", "Together these used 81 vCPU-minutes."]}}